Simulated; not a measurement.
{"formula": "Y5MgAu6", "space_group": "Immm", "property": "plasma frequency and Fermi velocity", "method": {"name": "r²SCAN", "program": "The DFT code and BoltzTraP2 26.3.1", "known_error": "In our tests on 28 metals, its plasma frequencies missed the measured ones by 13% in the median and were mostly too high, most of all in the magnets Fe and FeSn, at 1.7 and 2.6 times the measured."}, "notes": ["BoltzTraP2 interpolated the bands from 2236 irreducible k-points. The sums over the Fermi surface are at 300 K, without spin–orbit coupling. The plasma frequency is Drude's, unscreened. All electrons are taken to have one mean free path λ, which isn't calculated. Correlations that make electrons heavier are left out."], "values": {"plasma_frequency_eV": 4.32, "rms_fermi_velocity_1e5_m_per_s": 5.39, "resistivity_times_mean_free_path_1e-16_ohm_m2": 15.2, "lowest_plasma_frequency_eV": 3.91, "highest_plasma_frequency_eV": 4.84, "resistivity_times_mean_free_path_along_best_axis_1e-16_ohm_m2": 12.7, "resistivity_times_mean_free_path_along_worst_axis_1e-16_ohm_m2": 17.9}, "structure": {"cell": {"a": 5.02, "b": 7.097, "c": 15.032}, "sites": [["Y", "2a", 0, 0, 0], ["Y", "4i", 0, 0, 0.3403], ["Y", "4j", 0.5, 0, 0.1704], ["Mg", "2d", 0.5, 0, 0.5], ["Au", "4h", 0, 0.2594, 0.5], ["Au", "8l", 0, 0.2499, 0.1662]], "relaxed_in": "r²SCAN", "starting_structure": "a calculated one from the Alexandria database"}, "ground_state": {"method": "r²SCAN", "program": "dft", "energy_above_hull_meV_per_atom": 45, "magnetic_order": "none"}, "notes_on_the_results": {"notes": ["The plasma frequency is 4.84 eV along b, 4.15 along a and 3.91 along c, with a root mean square of 4.32. On their own k-mesh, these sums have 0.55 states per eV and atom at the Fermi level.", "The resistivity times λ is 12.7 × 10⁻¹⁶ Ω m² along b, 16.0 along a and 17.9 along c, with a harmonic mean of 15.2."]}, "run_times": {"this_property": ["r²SCAN single point with band energies, 11 runs (12 atoms, 200 k-points): from 8 s (bands at 50 k-points) to 39 s (bands at 980 k-points) on 16 vCPUs (AMD EPYC), summing to 5.0 min.", "BoltzTraP2, band interpolation and Boltzmann transport, 5 runs (12 atoms, 7 bands): from 5 s (322 irreducible k-points) to 32 s (2,236 irreducible k-points) on 4 vCPUs (AMD EPYC), summing to 58 s.", "Together these used 84 vCPU-minutes."]}}